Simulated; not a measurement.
{"formula": "PbYCuSe3", "space_group": "Cmcm", "property": "relaxed structure and formation energy", "method": {"name": "r²SCAN", "program": "dft", "known_error": "On compounds other than oxides and halides in our tests, it missed measured formation enthalpies by 0.06 eV per atom and volumes by 1.6% on average. Its competing phases and elements may have used any of our builds. Put on one zero, their energies agreed within 0.13 meV per atom in nine of ten, but about one magnetic run in fifty ended in another state."}, "notes": ["A learned potential took the relaxation's first steps, and DFT finished it. No distortion of lower symmetry was looked for, except any that an order of spins or orbitals brings, so the crystal may be unstable against one.", "The values with spin–orbit coupling rest on a further run, with no atom moved. All the others leave it out. In our tests on four compounds of Pb, formation energies lay 0.12 eV per atom below measured enthalpies on average without the coupling, and 0.03 below with it.", "The hull is built from a list of measured and predicted phases of these elements, in the same method. Most of those were relaxed by a learned potential and then loosely by DFT, which in a few left the potential's cell as it was.", "In our tests the cohesive energies of 22 transition metals missed by 0.4 eV per atom on average, and a compound carries its elements' errors in proportion.", "Without spin–orbit coupling, which lowers free atoms of Tl, Pb, Bi and Po, the cohesive energy is too high.", "A label such as Se1 counts that element's sites, in the structure's order.", "r²SCAN puts Cu's and Ag's filled d levels too high, so such a compound's gap is typically 0.6 to 1.1 eV too narrow, and can close.", "With spin–orbit coupling a gap in r²SCAN is usually too narrow, so it needn't be nearer the real one than the gap without."], "structure": {"cell": {"a": 4.054, "b": 13.547, "c": 10.615}, "sites": [["Pb", "4c", 0, 0.2425, 0.25], ["Y", "4a", 0, 0, 0], ["Cu", "4c", 0, 0.5301, 0.25], ["Se", "4c", 0, 0.9211, 0.25], ["Se", "8f", 0, 0.3603, 0.5674]], "relaxed_in": "r²SCAN", "before_relaxation": {"source": "a calculated one, made by putting other elements into a structure from the Materials Project or the Crystallography Open Database and relaxing it with the learned potential PET-OMat", "space_group": "Cmcm", "cell": {"a": 4.061, "b": 13.656, "c": 10.603}, "sites": [["Pb", "4c", 0, 0.2406, 0.25], ["Y", "4a", 0, 0, 0], ["Cu", "4c", 0, 0.5296, 0.25], ["Se", "4c", 0, 0.9204, 0.25], ["Se", "8f", 0, 0.3604, 0.5657]]}}, "values": {"formation_energy_eV_per_atom": -1.187, "energy_above_hull_meV_per_atom": 0, "cohesive_energy_eV_per_atom": 4.26, "band_gap_eV": 1.46, "gap_is_direct": false, "least_direct_gap_eV": 1.61, "density_g_per_cm3": 6.8, "volume_Å3_per_atom": 24.29, "magnetic_order": "none", "formation_energy_with_spin_orbit_eV_per_atom": -1.145, "band_gap_with_spin_orbit_eV": 1.11, "least_direct_gap_with_spin_orbit_eV": 1.41, "dimensions_of_bonding": 3, "is_polar": false, "nearest_neighbours_Å": {"Cu–Se": 2.44, "Y–Se": 2.86, "Pb–Se": 3.13}, "neighbours": {"Pb": "8 Se (4 at 3.13, 2 at 3.16 and 2 at 3.73 Å) and 2 Cu at 3.52 Å [1 more Se at 4.35 Å]", "Y": "6 Se at 2.86 Å [YSe₆ octahedron]", "Cu": "4 Se (2 at 2.44 and 2 at 2.51 Å), 4 Y at 3.36 Å and 2 Pb at 3.52 Å [CuSe₄ tetrahedron]", "Se1": "2 Cu at 2.51 Å (108° apart), 2 Y at 2.86 Å and 2 Pb at 3.16 Å", "Se2": "1 Cu at 2.44 Å, 2 Y at 2.86 Å and 3 Pb (2 at 3.13 and 1 at 3.73 Å)"}, "lowest_mixture_of_other_formulas": [{"formula": "Y2Se3", "space_group": "Fddd", "share_of_atoms": 0.417, "formation_energy_eV_per_atom": -2.198, "structure_is_from": "the Materials Project"}, {"formula": "PbSe", "space_group": "Fm-3m", "share_of_atoms": 0.333, "formation_energy_eV_per_atom": -0.676, "structure_is_from": "the Materials Project"}, {"formula": "Cu3Se2", "space_group": "P-42_1m", "share_of_atoms": 0.208, "formation_energy_eV_per_atom": -0.191, "structure_is_from": "the Materials Project"}, {"formula": "Cu", "share_of_atoms": 0.042}], "energy_above_that_mixture_meV_per_atom": -6}, "measured": ["Measured on CuYPbSe3 (orthorhombic): density 6.9279 g/cm³ (calculated from X-ray cell)."], "notes_on_the_results": {"notes": ["Through its 8 Se, Pb shares faces with 2 Pb, edges with 4 Pb, 6 Y and 3 Cu, and corners with 4 Y and 4 Cu. Through its 6 Se, Y shares edges with 6 Pb, 2 Y and 4 Cu, and corners with 4 Pb and 2 Y (Y–Se–Y 136°). Through its 4 Se, Cu shares edges with 3 Pb and 4 Y, and corners with 4 Pb and 2 Cu (Cu–Se–Cu 108°).", "The formation energy is relative to fcc Pb, hcp Y (ferromagnetic in r²SCAN, unlike the real metal; the moments lower that metal by about 40 meV per Y atom), fcc Cu and trigonal Se.", "Another structure of this formula, one built by analogy with a form of PbDyCuSe₃, in space group Pnma, lies 2 meV per atom below the crystal, which counts as a tie, and has nearly the same volume.", "The relaxed crystal is itself among the listed phases, one built by analogy with a form of PbTmCuSe₃.", "No moments survive from a start with parallel spins.", "The band gap is indirect, from the zone-boundary point k = (0, 1, 0) to the zone-boundary point k = (0.5, 0.5, 0). The least direct gap lies at the zone-boundary point k = (0, 1, 0). Here k is in the reciprocal axes of the conventional cell."]}, "run_times": {"relaxation_and_ground_state": ["r²SCAN single point, 2 runs (12 atoms): 15 s (24 k-points) and 32 s (48 k-points, spin-polarised) on 4 vCPUs (Intel Xeon).", "r²SCAN relaxation (12 atoms, 48 k-points, 6 steps): 24 s on 4 vCPUs (Intel Xeon).", "r²SCAN relaxation (12 atoms, 144 k-points, 2 steps): 9 s on 16 vCPUs (AMD EPYC).", "r²SCAN single point with band energies (12 atoms, 48 k-points, bands at 66 k-points): 8 s on 16 vCPUs (AMD EPYC).", "r²SCAN single point with band energies (12 atoms, 48 k-points, bands at 25 k-points): 11 s on 4 vCPUs (AMD EPYC).", "r²SCAN+SOC single point with band energies, 2 runs (12 atoms, 24 k-points): 7 s (bands at 10 k-points) and 16 s (with a search for the band edges over many further k-points) on 16 vCPUs.", "Together these used 16 vCPU-minutes."]}}